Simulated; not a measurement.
{"formula": "PaSnBr6", "space_group": "C2/m", "property": "effective masses", "method": {"name": "r²SCAN+rVV10 without spin–orbit coupling or phonons, as the bare bands' conductivity masses, averaged over each edge's carriers at 300 K", "program": "The DFT code and BoltzTraP2 26.3.1"}, "notes": ["A carrier's mass is the harmonic mean over directions.", "The distance to the next band is the least at one k-point, among the states within 0.1 eV of the edge.", "The moments are held in their order, which a real crystal may have lost at 300 K. Another order, even of nearly the same energy, can halve or double a heavy mass.", "Values are capped at 50 mₑ. A heavier mass is only rough, and the interpolation's noise can make it far too light.", "In reality an actinide's 5f bands are much changed by spin–orbit coupling and by correlation, which are left out, so the figures for any edge that is made of them are only a rough guide.", "The remaining notes are on the crystal's structure and ground state.", "Few compounds of Pa have been made, so a missing competing phase is likelier than usual.", "A partly filled 5f shell has several states in r²SCAN, and a calculation can end in one that is up to 0.1 eV per atom above the lowest, with another gap and another ranking of the magnetic orders.", "r²SCAN puts the filled 5f levels of protactinium too high and the empty ones too low, so the real gap may be much wider than r²SCAN's, as it was by 1.5 to 2 eV in our tests of three dioxides.", "With spin–orbit coupling a gap in r²SCAN+rVV10 is usually too narrow, so it needn't be nearer the real one than the gap without.", "r²SCAN+rVV10 can choose the wrong magnetic order, or give one to a crystal that really has none."], "caution": "Some of these results are doubtful; see the notes after them.", "values": {"electron_mass_mₑ": 6.9, "electron_masses_by_direction_mₑ": {"at 10° from a": 2.5, "at 10° from the normal to the ab plane": 28, "along b": "over 50"}, "electron_mass_within_layers_mₑ": 4.7, "electron_density_of_states_mass_mₑ": 9.6, "effective_density_of_conduction_states_at_300_K_per_cm3": 7.4e+20, "distance_to_the_next_conduction_band_of_its_spin_eV": 0.06, "hole_mass_mₑ": "over 50", "hole_masses_by_direction_mₑ": {"along b": "over 50", "along a": "over 50", "normal to the ab plane": "over 50"}, "hole_mass_within_layers_mₑ": "over 50", "hole_density_of_states_mass_mₑ": 22, "effective_density_of_valence_states_at_300_K_per_cm3": 2.6e+21, "distance_to_the_next_valence_band_of_its_spin_eV": 1.31}, "structure": {"cell": {"a": 7.171, "b": 11.615, "c": 7.13, "beta": 106.69}, "sites": [["Pa", "2a", 0, 0, 0], ["Sn", "2d", 0, 0.5, 0.5], ["Br", "4i", 0.2537, 0, 0.7684], ["Br", "8j", 0.2319, 0.1668, 0.2456]], "relaxed_in": "r²SCAN+rVV10", "starting_structure": "a calculated one from the Alexandria database"}, "ground_state": {"method": "r²SCAN+rVV10", "program": "dft", "energy_above_hull_meV_per_atom": 30, "magnetic_order": "antiferromagnetic", "kind_of_order_is_decided_in_this_method": false}, "notes_on_the_results": {"notes": ["Electrons: 2.53 mₑ at 10° from a, 28.5 at 10° from the normal to the ab plane and 170 along b, with a harmonic mean of 6.88. Within the layers the mass runs from 2.53 mₑ at 10° from a to 28.5 at 10° from the normal to the ab plane, with a harmonic mean of 4.65. Their density-of-states mass, with all bands and valleys, is 9.57 mₑ. At the edge's own wavevector, the next band of its spin lies 0.18 eV higher. Among the states within 0.1 eV of the edge, that vertical distance falls to about 0.06 eV.", "Holes: 550 mₑ along b, 880 along a and 45000 normal to the ab plane, with a harmonic mean of 1000. Within the layers the mass runs from 880 mₑ along a to 46000 normal to the ab plane, with a harmonic mean of 1700. Their density-of-states mass, with all bands and valleys, is 22.3 mₑ. At the edge's own wavevector, the next band of its spin lies 1.31 eV lower. Among the states within 0.1 eV of the edge, that vertical distance is no smaller.", "The gap of these bands, 1.10 eV, is well under HSE06's, 3.10, so their edges may be other states than the real ones, or have other shapes.", "The magnetic cell is twice as large as the crystal's primitive cell. That folds the bands, so the next band can be the same one, brought from another wavevector.", "The remaining notes are on the crystal's structure and ground state.", "The ground state's moments on protactinium are the spins alone, without the orbital moments that spin–orbit coupling brings. The real moments on protactinium, and their order, may be quite different, or they may vanish.", "The magnetic order is undecided, since the lowest states are too close to rank with confidence.", "The gap depends on the order: in r²SCAN+rVV10 and on the same k-points, another state, with a net moment of 1.0 μB per formula unit, has a gap that is 0.13 eV narrower."], "on_the_method": {"known_error": "We have no test on magnets or on bands as narrow as its electrons' and holes', whose masses depend strongly on the functional, and whose real carriers often hop as small polarons."}}, "run_times": {"this_property": ["r²SCAN+rVV10 single point with band energies, 4 runs (16 atoms, 96 k-points, spin-polarised): from 20 s (bands at 188 k-points) to 2.2 min (bands at 320 k-points) on 16 vCPUs, summing to 4.5 min.", "BoltzTraP2, band interpolation and Boltzmann transport (16 atoms, 12 bands, 182 irreducible k-points): 4 s on 4 vCPUs (AMD EPYC).", "Together these used 73 vCPU-minutes."]}}